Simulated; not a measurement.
{"material": "I4/mmm MoSi₂(101) on P6₃/mcm Y₅Ge₃(10-10)", "family": "joints between two conductors", "design": {"substrate": "Y5Ge3", "film": "MoSi2", "fit": 1}, "method": "One abrupt interface between two stoichiometric slabs in vacuum, at 0 K, with the film strained to the substrate. Indices are on the axes of each space group's standard setting. Each crystal was relaxed beforehand in r²SCAN+rVV10 in VASP. The learned potential PET-MAD ranked its faces and endings, and with D3 chose the arrangement, and but for magnetic metals and some other magnets set the film's thinning and inner displacements and each slab's far face, which DFT holds as they are. r²SCAN+rVV10 in our DFT code (PAW, 480 eV, dipole correction) relaxed up to 6 Å on each side of the interface, and the same atoms of each slab alone, for up to three pairs of endings. The values are those of the pair with the highest work of separation less the cost of its two cuts, which is the potential's less what the bare slabs gain in DFT.", "check_against_measurements": {"summary": "The works were compared with published values for 30 pairs. The 6 pairs of solid elements, whose values rest on estimated surface energies, were 0.27 J/m² off (root mean square), but the 24 of a metal on a carbide, nitride or boride, mostly measured as liquid drops and then raised by 28% (the median by which the solid metals' calculated surface energies exceed their liquids' measured surface tensions), were 1.3 J/m² too high on average, and their differences hardly beat predicting none (1.15 against 1.26 J/m²). The work functions of 41 faces, nearly all of elements, were 0.31 eV off, and 0.11 eV too low on average. Works between other compounds, and the distance, are unchecked. About a fifth of the library was added after this comparison: most of its magnets, ordered alloys and semimetals, every crystal of over 24 atoms, and those with Pr, Nd or a noble gas.", "properties": {"work of separation": {"bar": "missed, with an error in a change of 1.18 J/m², against a bar of 0.45 and 1.44 for predicting no change", "least_change_taken_as_resolved": "1.45 J/m²"}, "contact potential": {"bar": "missed, with an error in a change of 0.41 eV, against a bar of 0.30 and 0.82 for predicting no change", "least_change_taken_as_resolved": "0.45 eV"}}}, "warnings": ["Nothing tests how far the two crystals would react in time, or whether this interface could be grown. Other faces, endings or oxygen contents can give very different values."], "substrate": {"formula": "Y5Ge3", "space_group": "P6_3/mcm", "lattice_lengths_A": [8.473, 8.473, 6.415], "face": "(10-10)", "cells_in_the_ending": 1, "outer_planes_before_relaxing": "Y₂, Y₂ at 0.7 Å, Ge₂ at 1.1 Å, Ge₂ at 2.7 Å", "on_the_relaxed_bare_face": "each element's outermost atom lies at a depth of 0.0 Å for Y and 0.8 Å for Ge", "bare_work_function_eV": 3.02}, "film": {"formula": "MoSi2", "space_group": "I4/mmm", "lattice_lengths_A": [3.198, 3.198, 7.817], "face": "(101)", "cells_in_the_ending": 1, "outer_planes_before_relaxing": "Si, Mo at 1.0 Å, Si at 2.0 Å, Si at 3.0 Å", "on_the_relaxed_bare_face": "each element's outermost atom lies at a depth of 0.0 Å for Si and 0.9 Å for Mo", "note": "The lattice lengths are the unstrained crystal's, and the bare levels the strained film's.", "bare_work_function_eV": 5.12}, "fit": "4 cells of MoSi₂(101) on 1 of Y₅Ge₃(10-10), with [010] along [0001], in 54.4 Å² and 80 atoms; the film is strained by +0.3% and +0.3% in the plane and +0.0% along its normal", "values": {"work_of_separation_J_per_m2": 3.23, "shortest_distance_across_A": 2.68, "contact_potential_eV": 2.09}, "standard_errors": {"work_of_separation_J_per_m2": 0.05, "contact_potential_eV": 0.64, "shortest_distance_across_A": 0.16}, "definitions": {"work_of_separation_J_per_m2": "The energy to part the interface into two relaxed slabs, with the film still strained.", "shortest_distance_across_A": "The shortest distance between an atom of the substrate and one of the film.", "contact_potential_eV": "The film's work function less the substrate's, on the bare faces that join.", "standard_errors": "Rough allowances for tied endings, a field in a slab, charge in r²SCAN's bands or a semimetal's gap on the k-mesh. They aren't statistical, and leave out the method's own error."}, "search": ["the learned potential PET-MAD, with D3's dispersion, relaxed 30 placings of 3 pairs of endings, and has a work of separation of 3.37 J/m² for this one", "Y₅Ge₃ ends, before relaxing and in one cell of its face, in Y₂, Y₂ at 0.7 Å, Ge₂ at 1.1 Å, Ge₂ at 2.7 Å", "MoSi₂ ends, before relaxing and in one cell of its face, in Si, Mo at 1.0 Å, Si at 2.0 Å, Si at 3.0 Å"], "other_endings": ["in the same DFT with Y₅Ge₃ ending in Ge₂, Y₂ at 0.4 Å, Y₂ at 1.1 Å, Y₂Ge₂ at 2.9 Å, which ranks 0.08 J/m² behind: contact potential +0.81 eV and work of separation 3.12 J/m², with a bare work function of 4.31 eV for Y₅Ge₃ and Si–Ge nearest across (its joined cell's furthest atom, of Y, moved 0.47 Å)", "in the same DFT with Y₅Ge₃ ending in Y₂Ge₂, Y₂ at 1.8 Å, Y₂ at 2.4 Å, Ge₂ at 2.9 Å, which ranks 0.55 J/m² behind: contact potential +2.07 eV and work of separation 2.68 J/m², with a bare work function of 3.05 eV for Y₅Ge₃ and Si–Ge nearest across (its joined cell's furthest atom, of Si, moved 0.38 Å)", "another pair of endings ties with the first, in this ranking or in the potential's alone, so its values could have come first"], "bonding": "shortest distance across 2.68 Å (Si–Y, the film's atom first); contacts within 1.17 times their covalent radii and 0.7 Å of both atoms' shortest: Si–Y 22.1 per nm² at 2.68–3.36 Å, Mo–Y 14.7 per nm² at 3.12–3.54 Å", "structure": {"cell_A": [[6.415, 0.0, 0.0], [0.0, 8.473, 0.0], [0.0, 0.0, 38.4]], "symbols": "Y Y Ge Ge Y Y Y Y Ge Ge Ge Ge Y Y Y Y Y Y Ge Ge Y Y Y Y Ge Ge Ge Ge Y Y Y Y Si Mo Si Si Mo Si Si Mo Si Si Mo Si Si Mo Si Si Mo Si Si Mo Si Si Mo Si Si Mo Si Si Mo Si Si Mo Si Si Mo Si Si Mo Si Si Mo Si Si Mo Si Si Mo Si", "substrate_atoms": 32, "positions_from_the_learned_potential_A": [[1.59, 2.39, 6.69], [4.82, 6.08, 6.7], [1.6, 5.22, 6.9], [4.81, 3.24, 6.9], [1.6, 7.44, 8.54], [4.81, 1.03, 8.53], [3.21, 4.24, 9.25], [0.0, 4.23, 9.25], [4.82, 6.82, 9.55], [1.61, 1.65, 9.55], [1.61, 5.92, 11.22], [4.81, 2.55, 11.22], [3.21, 8.47, 11.65], [0.0, 8.47, 11.65], [4.81, 5.27, 12.31], [1.6, 3.21, 12.31], [1.6, 6.29, 14.09], [4.81, 2.18, 14.09], [1.6, 0.9, 14.09], [4.81, 7.57, 14.09], [1.49, 3.31, 15.85], [4.68, 5.18, 15.87], [3.23, 0.2, 16.47], [0.02, 8.27, 16.48], [5.03, 2.54, 17.04], [1.84, 5.95, 17.07], [1.37, 1.8, 18.27], [4.47, 6.63, 18.35], [3.26, 3.92, 19.28], [0.02, 4.48, 19.18], [5.07, 0.66, 19.47], [1.78, 7.77, 19.57], [3.34, 8.05, 31.71], [3.34, 5.6, 30.82], [1.73, 7.37, 29.92], [1.73, 4.96, 28.95], [3.34, 6.76, 27.93], [1.73, 0.09, 26.96], [1.73, 6.17, 25.98], [3.33, 7.97, 25.0], [3.3, 5.53, 23.99], [1.77, 7.37, 22.96], [4.95, 4.91, 22.21], [3.68, 6.56, 21.03], [1.73, 3.81, 31.71], [1.73, 1.37, 30.82], [0.13, 3.14, 29.92], [0.13, 0.73, 28.95], [1.73, 2.52, 27.93], [0.13, 4.33, 26.96], [0.13, 1.93, 25.98], [1.74, 3.74, 25.0], [1.75, 1.28, 23.99], [0.2, 3.13, 23.07], [3.35, 0.74, 22.08], [1.49, 2.22, 20.84], [0.13, 8.05, 31.71], [0.13, 5.6, 30.82], [4.94, 7.37, 29.92], [4.94, 4.96, 28.95], [0.13, 6.76, 27.93], [4.94, 0.09, 26.96], [4.94, 6.17, 25.98], [0.14, 7.97, 25.03], [0.17, 5.54, 24.01], [4.91, 7.39, 23.11], [1.73, 4.97, 22.0], [6.34, 6.68, 21.23], [4.94, 3.81, 31.71], [4.94, 1.37, 30.82], [3.34, 3.14, 29.92], [3.34, 0.73, 28.95], [4.94, 2.52, 27.93], [3.34, 4.33, 26.96], [3.34, 1.93, 25.98], [4.94, 3.73, 25.03], [4.92, 1.33, 24.01], [3.27, 3.13, 22.99], [0.11, 0.68, 22.18], [5.02, 2.6, 21.29]], "relaxed_positions_A": [[1.59, 2.39, 6.69], [4.82, 6.08, 6.7], [1.6, 5.22, 6.9], [4.81, 3.24, 6.9], [1.6, 7.44, 8.54], [4.81, 1.03, 8.53], [3.21, 4.24, 9.25], [0.0, 4.23, 9.25], [4.82, 6.82, 9.55], [1.61, 1.65, 9.55], [1.61, 5.92, 11.22], [4.81, 2.55, 11.22], [3.21, 8.47, 11.65], [0.0, 8.47, 11.65], [4.81, 5.27, 12.31], [1.6, 3.21, 12.31], [1.6, 6.29, 14.09], [4.81, 2.18, 14.09], [1.6, 0.9, 14.09], [4.81, 7.57, 14.09], [1.49, 3.31, 15.88], [4.68, 5.17, 15.88], [3.22, 0.21, 16.46], [0.03, 8.26, 16.49], [5.05, 2.53, 17.06], [1.87, 5.94, 17.1], [1.38, 1.77, 18.28], [4.42, 6.63, 18.34], [3.27, 3.91, 19.29], [0.01, 4.52, 19.2], [5.02, 0.64, 19.49], [1.78, 7.79, 19.6], [3.34, 8.05, 31.78], [3.34, 5.6, 30.9], [1.73, 7.37, 29.99], [1.73, 4.96, 29.02], [3.34, 6.76, 28.0], [1.73, 0.09, 27.03], [1.73, 6.15, 26.04], [3.33, 7.96, 25.08], [3.31, 5.52, 24.05], [1.75, 7.33, 23.02], [4.95, 4.88, 22.25], [3.61, 6.55, 21.14], [1.73, 3.81, 31.78], [1.73, 1.36, 30.9], [0.13, 3.13, 29.99], [0.13, 0.72, 29.02], [1.73, 2.52, 28.0], [0.13, 4.33, 27.03], [0.13, 1.92, 26.04], [1.74, 3.72, 25.07], [1.75, 1.27, 24.05], [0.18, 3.1, 23.12], [3.35, 0.69, 22.12], [1.55, 2.26, 20.98], [0.13, 8.05, 31.78], [0.13, 5.6, 30.9], [4.94, 7.37, 29.99], [4.94, 4.96, 29.02], [0.13, 6.76, 28.0], [4.94, 0.09, 27.03], [4.94, 6.15, 26.04], [0.14, 7.95, 25.09], [0.16, 5.53, 24.07], [4.92, 7.36, 23.16], [1.72, 4.93, 22.04], [6.35, 6.68, 21.28], [4.94, 3.81, 31.78], [4.94, 1.36, 30.9], [3.34, 3.13, 29.99], [3.34, 0.72, 29.02], [4.94, 2.52, 28.0], [3.34, 4.33, 27.03], [3.34, 1.92, 26.04], [4.94, 3.72, 25.09], [4.93, 1.3, 24.07], [3.28, 3.1, 23.06], [0.11, 0.65, 22.22], [5.01, 2.58, 21.33]], "largest_force_eV_per_A": 0.018}, "run_times": ["structure search with the learned potential PET-MAD and D3 (80 atoms): 109 s on 16 vCPUs (Intel Xeon).", "r²SCAN+rVV10 relaxation of a slab in our DFT code, 7 runs (32 to 80 atoms): 33 to 363 s each on 16 vCPUs (AMD EPYC, Intel Xeon).", "r²SCAN+rVV10 single point of a slab in our DFT code, 6 runs (32 to 80 atoms): 30 to 178 s each on 16 vCPUs (AMD EPYC, Intel Xeon).", "r²SCAN+rVV10 single point of a slab in our DFT code (32 atoms): 185 s on 16 vCPUs (Intel Xeon)."]}